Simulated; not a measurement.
{"material": "amorphous Hf₀.₇Ga₀.₃O₁.₅₉N₀.₁₈ on GaN", "family": "amorphous insulators on GaN and silicon carbide", "design": {"channel": "GaN", "host": "Hf", "guest": "Ga", "share": 0.3, "nitrogen": 0.1}, "what": "one periodic stack of amorphous Hf₀.₇Ga₀.₃O₁.₅₉N₀.₁₈ and GaN(0001), with two interfaces", "formula": "Ga132Hf28H18N128O71", "method": "Quenched from the melt with the learned potential PET-MAD, and partly relaxed in r²SCAN with the channel's inner planes held. The barriers use this stack's line-up, HSE06 edges for the channel, and dielectric-dependent PBE0 edges for the vibrating glass. The channel is two mirrored halves, whose backs are capped with hydrogen and face each other across a gap.", "check_against_measurements": {"summary": "Barriers for holes were compared with 18 photoemission values from three groups, mostly of simple oxides on GaN. A change of insulator within one group's values was 0.63 eV off, against 1.03 eV for predicting no change, but among the metal oxides alone it was hardly better than predicting no change. Barriers for electrons failed the same check (1.6 eV off, no better than no change), and oxynitrides, the interface's own dipole and the other properties are unchecked.", "properties": {"barrier for holes": {"bar": "missed, with an error in a change of 0.63 eV, where 0.5 was allowed and predicting no change gives 1.03", "least_change_taken_as_resolved": "0.65 eV"}}, "failed": {"barrier for electrons": "an error in a change of 1.63 eV, against a bar of 0.50 and 1.60 for predicting no change"}}, "known_limit": "Against 12 measured cases on GaN and SiC, ten of this method's conduction edges were within about 0.8 eV, as often high as low. MgO's was about 3 eV too low, and that of an oxide of Al and Ti 1.5 eV too high. So a change in the barrier for electrons between insulators was no better than predicting none.", "caveats": ["By our own rule, a cell is partly crystallised if its cations' strongest Bragg peak is over half a perfect crystal's. Glassy ones have 0.15 to 0.4 of it, and some lie between.", "The hybrid's gaps of these glasses can miss those of real films by about 2 eV either way. Silica's is 9.9 eV against a measured 8.9 (Afanas'ev and Stesmans, 2000), and MgO's barriers on GaN are 2.3 eV for holes and 0.1 for electrons, against a measured 1.2 and 2.8 (Supardan and colleagues, 2019)."], "against_photoemission": "This very pair wasn't compared. In the check's HfO₂ on GaN, the barrier for holes is 0.31 eV above the median of 2 series of measurements (whose values span 1.3 eV). Nitrogen moves the valence edge, and this design may miss by another amount.", "quench_ps": 13.8, "partly_crystallised": false, "strongest_bragg_peak_of_the_cations": 0.251, "barriers_ev": {"electrons": 1.531, "holes": 0.47}, "r2scan_gap_at_one_k_point_ev": 2.117, "largest_force_left_ev_angstrom": 0.041, "structure_from_learned_potential": {"lattice_angstrom": [[9.567, 5.524, 0.0], [-9.567, 5.524, 0.0], [0.0, 0.0, 46.301]], "sites_fractional": [["Ga", 0.9968, 0.5, 0.6039], ["Ga", 0.1673, 0.8341, 0.606], ["Ga", 0.9996, 0.003, 0.604], ["Ga", 0.1658, 0.3343, 0.6058], ["Ga", 0.3294, 0.6667, 0.6055], ["Ga", 0.3291, 0.1676, 0.6074], ["Ga", 0.5003, 0.5035, 0.6052], ["Ga", 0.6678, 0.8375, 0.6056], ["Ga", 0.4963, 0.0016, 0.6072], ["Ga", 0.6658, 0.3387, 0.6061], ["Ga", 0.8325, 0.6685, 0.6048], ["Ga", 0.8311, 0.1694, 0.6055], ["N", 0.1642, 0.6674, 0.5914], ["N", 0.3322, 0.0025, 0.5926], ["N", 0.1672, 0.17, 0.5916], ["N", 0.3329, 0.501, 0.5921], ["N", 0.4968, 0.8349, 0.5928], ["N", 0.4969, 0.3342, 0.5931], ["N", 0.6658, 0.6695, 0.5918], ["N", 0.8334, 0.0047, 0.5913], ["N", 0.6623, 0.169, 0.5926], ["N", 0.8313, 0.5022, 0.5911], ["N", 0.0006, 0.8342, 0.5921], ["N", 0.9998, 0.3337, 0.592], ["Ga", 0.1667, 0.6671, 0.5496], ["Ga", 0.3335, 0.0005, 0.5503], ["Ga", 0.1674, 0.1673, 0.5498], ["Ga", 0.3332, 0.5, 0.5499], ["Ga", 0.4996, 0.8339, 0.5503], ["Ga", 0.4993, 0.3329, 0.5503], ["Ga", 0.6666, 0.6672, 0.5497], ["Ga", 0.8333, 0.0007, 0.5496], ["Ga", 0.6657, 0.1667, 0.5502], ["Ga", 0.8328, 0.5002, 0.5494], ["Ga", 0.0005, 0.8333, 0.5498], ["Ga", 0.0002, 0.3329, 0.5497], ["N", 0.0, 0.5, 0.5361], ["N", 0.1667, 0.8333, 0.5361], ["N", 0.0, 0.0, 0.5361], ["N", 0.1667, 0.3333, 0.5361], ["N", 0.3333, 0.6667, 0.5361], ["N", 0.3333, 0.1667, 0.5361], ["N", 0.5, 0.5, 0.5361], ["N", 0.6667, 0.8333, 0.5361], ["N", 0.5, 0.0, 0.5361], ["N", 0.6667, 0.3333, 0.5361], ["N", 0.8333, 0.6667, 0.5361], ["N", 0.8333, 0.1667, 0.5361], ["Ga", 0.0, 0.5, 0.4938], ["Ga", 0.1667, 0.8333, 0.4938], ["Ga", 0.0, 0.0, 0.4938], ["Ga", 0.1667, 0.3333, 0.4938], ["Ga", 0.3333, 0.6667, 0.4938], ["Ga", 0.3333, 0.1667, 0.4938], ["Ga", 0.5, 0.5, 0.4938], ["Ga", 0.6667, 0.8333, 0.4938], ["Ga", 0.5, 0.0, 0.4938], ["Ga", 0.6667, 0.3333, 0.4938], ["Ga", 0.8333, 0.6667, 0.4938], ["Ga", 0.8333, 0.1667, 0.4938], ["N", 0.1667, 0.6667, 0.48], ["N", 0.3333, 1.0, 0.48], ["N", 0.1667, 0.1667, 0.48], ["N", 0.3333, 0.5, 0.48], ["N", 0.5, 0.8333, 0.48], ["N", 0.5, 0.3333, 0.48], ["N", 0.6667, 0.6667, 0.48], ["N", 0.8333, 1.0, 0.48], ["N", 0.6667, 0.1667, 0.48], ["N", 0.8333, 0.5, 0.48], ["N", 0.0, 0.8333, 0.48], ["N", 1.0, 0.3333, 0.48], ["Ga", 0.1667, 0.6667, 0.4377], ["Ga", 0.3333, 1.0, 0.4377], ["Ga", 0.1667, 0.1667, 0.4377], ["Ga", 0.3333, 0.5, 0.4377], ["Ga", 0.5, 0.8333, 0.4377], ["Ga", 0.5, 0.3333, 0.4377], ["Ga", 0.6667, 0.6667, 0.4377], ["Ga", 0.8333, 1.0, 0.4377], ["Ga", 0.6667, 0.1667, 0.4377], ["Ga", 0.8333, 0.5, 0.4377], ["Ga", 0.0, 0.8333, 0.4377], ["Ga", 1.0, 0.3333, 0.4377], ["N", 0.0, 0.5, 0.4239], ["N", 0.1667, 0.8333, 0.4239], ["N", 0.0, 0.0, 0.4239], ["N", 0.1667, 0.3333, 0.4239], ["N", 0.3333, 0.6667, 0.4239], ["N", 0.3333, 0.1667, 0.4239], ["N", 0.5, 0.5, 0.4239], ["N", 0.6667, 0.8333, 0.4239], ["N", 0.5, 0.0, 0.4239], ["N", 0.6667, 0.3333, 0.4239], ["N", 0.8333, 0.6667, 0.4239], ["N", 0.8333, 0.1667, 0.4239], ["Ga", 0.0, 0.5, 0.3816], ["Ga", 0.1667, 0.8333, 0.3816], ["Ga", 0.0, 0.0, 0.3816], ["Ga", 0.1667, 0.3333, 0.3816], ["Ga", 0.3333, 0.6667, 0.3816], ["Ga", 0.3333, 0.1667, 0.3816], ["Ga", 0.5, 0.5, 0.3816], ["Ga", 0.6667, 0.8333, 0.3816], ["Ga", 0.5, 0.0, 0.3816], ["Ga", 0.6667, 0.3333, 0.3816], ["Ga", 0.8333, 0.6667, 0.3816], ["Ga", 0.8333, 0.1667, 0.3816], ["N", 0.1667, 0.6667, 0.3678], ["N", 0.3333, 1.0, 0.3678], ["N", 0.1667, 0.1667, 0.3678], ["N", 0.3333, 0.5, 0.3678], ["N", 0.5, 0.8333, 0.3678], ["N", 0.5, 0.3333, 0.3678], ["N", 0.6667, 0.6667, 0.3678], ["N", 0.8333, 1.0, 0.3678], ["N", 0.6667, 0.1667, 0.3678], ["N", 0.8333, 0.5, 0.3678], ["N", 0.0, 0.8333, 0.3678], ["N", 1.0, 0.3333, 0.3678], ["H", 0.3333, 1.0, 0.3458], ["H", 0.1667, 0.1667, 0.3458], ["H", 0.3333, 0.5, 0.3458], ["H", 0.5, 0.8333, 0.3458], ["H", 0.6667, 0.6667, 0.3458], ["H", 0.6667, 0.1667, 0.3458], ["H", 0.8333, 0.5, 0.3458], ["H", 0.0, 0.8333, 0.3458], ["H", 1.0, 0.3333, 0.3458], ["Ga", 0.9921, 0.4968, 0.999], ["Ga", 0.168, 0.8366, 0.9987], ["Ga", 0.0037, 0.0037, 0.0017], ["Ga", 0.1654, 0.3353, 0.0006], ["Ga", 0.3315, 0.6625, 0.9963], ["Ga", 0.3324, 0.167, 0.0008], ["Ga", 0.4989, 0.507, 0.003], ["Ga", 0.6679, 0.8343, 0.0027], ["Ga", 0.5018, 0.9973, 0.9976], ["Ga", 0.6643, 0.3336, 0.001], ["Ga", 0.8345, 0.6645, 0.0041], ["Ga", 0.8323, 0.1716, 0.9991], ["N", 0.1635, 0.6655, 0.0115], ["N", 0.338, 0.002, 0.013], ["N", 0.1683, 0.1698, 0.0143], ["N", 0.3304, 0.5023, 0.0147], ["N", 0.4967, 0.8303, 0.0131], ["N", 0.4982, 0.3358, 0.0138], ["N", 0.6683, 0.6691, 0.0157], ["N", 0.8362, 0.0062, 0.0137], ["N", 0.6627, 0.1647, 0.0132], ["N", 0.8302, 0.4954, 0.0153], ["N", 0.0041, 0.8366, 0.0148], ["N", 0.9962, 0.3335, 0.014], ["Ga", 0.1665, 0.6663, 0.0547], ["Ga", 0.3345, 1.0, 0.0556], ["Ga", 0.1673, 0.1676, 0.0564], ["Ga", 0.3325, 0.5009, 0.0563], ["Ga", 0.4983, 0.8325, 0.0555], ["Ga", 0.4999, 0.3334, 0.0562], ["Ga", 0.6668, 0.667, 0.0573], ["Ga", 0.8342, 0.0017, 0.0562], ["Ga", 0.6658, 0.1655, 0.0557], ["Ga", 0.8335, 0.4986, 0.0568], ["Ga", 0.0019, 0.8344, 0.0566], ["Ga", 0.9991, 0.3332, 0.0559], ["N", 0.0, 0.5, 0.0699], ["N", 0.1667, 0.8333, 0.0699], ["N", 0.0, 0.0, 0.0699], ["N", 0.1667, 0.3333, 0.0699], ["N", 0.3333, 0.6667, 0.0699], ["N", 0.3333, 0.1667, 0.0699], ["N", 0.5, 0.5, 0.0699], ["N", 0.6667, 0.8333, 0.0699], ["N", 0.5, 0.0, 0.0699], ["N", 0.6667, 0.3333, 0.0699], ["N", 0.8333, 0.6667, 0.0699], ["N", 0.8333, 0.1667, 0.0699], ["Ga", 0.0, 0.5, 0.1122], ["Ga", 0.1667, 0.8333, 0.1122], ["Ga", 0.0, 0.0, 0.1122], ["Ga", 0.1667, 0.3333, 0.1122], ["Ga", 0.3333, 0.6667, 0.1122], ["Ga", 0.3333, 0.1667, 0.1122], ["Ga", 0.5, 0.5, 0.1122], ["Ga", 0.6667, 0.8333, 0.1122], ["Ga", 0.5, 0.0, 0.1122], ["Ga", 0.6667, 0.3333, 0.1122], ["Ga", 0.8333, 0.6667, 0.1122], ["Ga", 0.8333, 0.1667, 0.1122], ["N", 0.1667, 0.6667, 0.126], ["N", 0.3333, 1.0, 0.126], ["N", 0.1667, 0.1667, 0.126], ["N", 0.3333, 0.5, 0.126], ["N", 0.5, 0.8333, 0.126], ["N", 0.5, 0.3333, 0.126], ["N", 0.6667, 0.6667, 0.126], ["N", 0.8333, 1.0, 0.126], ["N", 0.6667, 0.1667, 0.126], ["N", 0.8333, 0.5, 0.126], ["N", 0.0, 0.8333, 0.126], ["N", 1.0, 0.3333, 0.126], ["Ga", 0.1667, 0.6667, 0.1683], ["Ga", 0.3333, 1.0, 0.1683], ["Ga", 0.1667, 0.1667, 0.1683], ["Ga", 0.3333, 0.5, 0.1683], ["Ga", 0.5, 0.8333, 0.1683], ["Ga", 0.5, 0.3333, 0.1683], ["Ga", 0.6667, 0.6667, 0.1683], ["Ga", 0.8333, 1.0, 0.1683], ["Ga", 0.6667, 0.1667, 0.1683], ["Ga", 0.8333, 0.5, 0.1683], ["Ga", 0.0, 0.8333, 0.1683], ["Ga", 1.0, 0.3333, 0.1683], ["N", 0.0, 0.5, 0.1821], ["N", 0.1667, 0.8333, 0.1821], ["N", 0.0, 0.0, 0.1821], ["N", 0.1667, 0.3333, 0.1821], ["N", 0.3333, 0.6667, 0.1821], ["N", 0.3333, 0.1667, 0.1821], ["N", 0.5, 0.5, 0.1821], ["N", 0.6667, 0.8333, 0.1821], ["N", 0.5, 0.0, 0.1821], ["N", 0.6667, 0.3333, 0.1821], ["N", 0.8333, 0.6667, 0.1821], ["N", 0.8333, 0.1667, 0.1821], ["Ga", 0.0, 0.5, 0.2244], ["Ga", 0.1667, 0.8333, 0.2244], ["Ga", 0.0, 0.0, 0.2244], ["Ga", 0.1667, 0.3333, 0.2244], ["Ga", 0.3333, 0.6667, 0.2244], ["Ga", 0.3333, 0.1667, 0.2244], ["Ga", 0.5, 0.5, 0.2244], ["Ga", 0.6667, 0.8333, 0.2244], ["Ga", 0.5, 0.0, 0.2244], ["Ga", 0.6667, 0.3333, 0.2244], ["Ga", 0.8333, 0.6667, 0.2244], ["Ga", 0.8333, 0.1667, 0.2244], ["N", 0.1667, 0.6667, 0.2382], ["N", 0.3333, 1.0, 0.2382], ["N", 0.1667, 0.1667, 0.2382], ["N", 0.3333, 0.5, 0.2382], ["N", 0.5, 0.8333, 0.2382], ["N", 0.5, 0.3333, 0.2382], ["N", 0.6667, 0.6667, 0.2382], ["N", 0.8333, 1.0, 0.2382], ["N", 0.6667, 0.1667, 0.2382], ["N", 0.8333, 0.5, 0.2382], ["N", 0.0, 0.8333, 0.2382], ["N", 1.0, 0.3333, 0.2382], ["H", 0.3333, 1.0, 0.2602], ["H", 0.1667, 0.1667, 0.2602], ["H", 0.3333, 0.5, 0.2602], ["H", 0.5, 0.8333, 0.2602], ["H", 0.6667, 0.6667, 0.2602], ["H", 0.6667, 0.1667, 0.2602], ["H", 0.8333, 0.5, 0.2602], ["H", 0.0, 0.8333, 0.2602], ["H", 1.0, 0.3333, 0.2602], ["Ga", 0.3767, 0.4101, 0.7303], ["O", 0.321, 0.5103, 0.8471], ["Hf", 0.7987, 0.271, 0.7887], ["Hf", 0.9597, 0.6175, 0.7774], ["O", 0.7417, 0.8755, 0.7447], ["O", 0.8904, 0.996, 0.6904], ["Ga", 0.3767, 0.7572, 0.7128], ["Ga", 0.4969, 0.3511, 0.9495], ["Hf", 0.0751, 0.4229, 0.7266], ["O", 0.9809, 0.3779, 0.8087], ["O", 0.2832, 0.4809, 0.9078], ["O", 0.1509, 0.3476, 0.9622], ["O", 0.9838, 0.4908, 0.6437], ["N", 0.0981, 0.6021, 0.7502], ["O", 0.2939, 0.6309, 0.6447], ["O", 0.6917, 0.694, 0.9189], ["Hf", 0.2957, 0.3517, 0.8776], ["O", 0.6067, 0.1362, 0.7594], ["O", 0.1373, 0.9975, 0.6902], ["O", 0.6971, 0.8449, 0.963], ["O", 0.186, 0.8255, 0.6462], ["O", 0.8229, 0.6758, 0.6451], ["O", 0.0319, 0.2488, 0.7033], ["O", 0.9254, 0.9766, 0.8634], ["O", 0.9755, 0.5046, 0.8635], ["O", 0.9723, 0.4649, 0.6966], ["Hf", 0.1204, 0.4781, 0.8392], ["O", 0.0053, 0.0732, 0.7498], ["Hf", 0.4733, 0.6104, 0.9258], ["O", 0.1791, 0.3307, 0.6466], ["O", 0.0103, 0.005, 0.6434], ["Hf", 0.1124, 0.1615, 0.6759], ["O", 0.5159, 0.9666, 0.956], ["Hf", 0.9611, 0.1496, 0.89], ["O", 0.0023, 0.7093, 0.6889], ["Hf", 0.1296, 0.4715, 0.9363], ["Hf", 0.3306, 0.8224, 0.9334], ["O", 0.5056, 0.5153, 0.6466], ["Hf", 0.6655, 0.5332, 0.6719], ["O", 0.6438, 0.8743, 0.8584], ["Hf", 0.2629, 0.8278, 0.8241], ["O", 0.4729, 0.4054, 0.913], ["O", 0.8008, 0.971, 0.9132], ["Ga", 0.6401, 0.7573, 0.7142], ["N", 0.1654, 0.9003, 0.8555], ["Ga", 0.8087, 0.3324, 0.867], ["O", 0.4659, 0.8342, 0.8192], ["O", 0.5378, 0.626, 0.8781], ["O", 0.2907, 0.3215, 0.6954], ["Ga", 0.9115, 0.8918, 0.7619], ["N", 0.3281, 0.6541, 0.9552], ["O", 0.4483, 0.1227, 0.7032], ["Ga", 0.0856, 0.7507, 0.7255], ["Ga", 0.2561, 0.6085, 0.7692], ["Ga", 0.3309, 0.0536, 0.8704], ["N", 0.7189, 0.3403, 0.9007], ["Hf", 0.8683, 0.0895, 0.7273], ["O", 0.4133, 0.7628, 0.7539], ["Hf", 0.9803, 0.8685, 0.8356], ["O", 0.6485, 0.332, 0.9604], ["O", 0.1421, 0.669, 0.915], ["N", 0.9649, 0.7635, 0.7513], ["O", 0.9057, 0.2686, 0.7512], ["O", 0.4727, 0.3358, 0.7457], ["Ga", 0.7995, 0.3278, 0.9371], ["Hf", 0.6546, 0.995, 0.6681], ["Hf", 0.5801, 0.258, 0.7295], ["O", 0.71, 0.2577, 0.8318], ["O", 0.8034, 0.1568, 0.8687], ["Hf", 0.0576, 0.711, 0.8815], ["O", 0.2589, 0.8295, 0.704], ["Hf", 0.3348, 0.4972, 0.6701], ["O", 0.6823, 0.8659, 0.6441], ["O", 0.7947, 0.1683, 0.9584], ["O", 0.85, 0.6647, 0.9654], ["Hf", 0.8137, 0.3357, 0.6714], ["O", 0.6992, 0.0535, 0.8002], ["N", 0.4008, 0.2455, 0.8656], ["O", 0.4435, 0.9912, 0.8535], ["O", 0.9595, 0.4619, 0.9589], ["O", 0.256, 0.4523, 0.7517], ["N", 0.5571, 0.855, 0.7001], ["O", 0.2303, 0.691, 0.8598], ["O", 0.3366, 0.1845, 0.9598], ["Hf", 0.1818, 0.0296, 0.9326], ["O", 0.784, 0.4328, 0.7744], ["Hf", 0.5107, 0.9414, 0.7779], ["O", 0.5039, 0.5604, 0.7052], ["Hf", 0.1291, 0.6372, 0.67], ["O", 0.6976, 0.4072, 0.6995], ["O", 0.8928, 0.8781, 0.8009], ["Hf", 0.6382, 0.043, 0.8412], ["O", 0.0098, 0.8425, 0.9134], ["O", 0.2192, 0.6263, 0.8066], ["O", 0.492, 0.0039, 0.6486], ["O", 0.7605, 0.7131, 0.6957], ["O", 0.1006, 0.2959, 0.8609], ["Ga", 0.5575, 0.3296, 0.8886], ["Hf", 0.9379, 0.8449, 0.6738], ["O", 0.2101, 0.8795, 0.9595], ["Hf", 0.7458, 0.7979, 0.8811], ["O", 0.3157, 0.991, 0.9095], ["Hf", 0.3176, 0.0089, 0.6727], ["O", 0.4527, 0.7784, 0.9047], ["O", 0.4981, 0.5101, 0.9629], ["O", 0.8108, 0.1826, 0.6451], ["O", 0.1559, 0.1664, 0.9045], ["O", 0.0199, 0.9937, 0.9613], ["O", 0.0449, 0.7311, 0.8137], ["O", 0.9674, 0.313, 0.913], ["N", 0.245, 0.5745, 0.6988], ["O", 0.3104, 0.1497, 0.6472], ["Ga", 0.6918, 0.9894, 0.9436], ["O", 0.6853, 0.3793, 0.6459], ["Hf", 0.8593, 0.8114, 0.9434], ["Hf", 0.4356, 0.717, 0.8606], ["O", 0.3437, 0.9446, 0.7888], ["O", 0.7385, 0.1667, 0.6983], ["O", 0.8627, 0.7124, 0.8633]]}, "structure_after_r2scan": {"lattice_angstrom": [[9.567, 5.524, 0.0], [-9.567, 5.524, 0.0], [0.0, 0.0, 46.301]], "sites_fractional": [["Ga", 0.9963, 0.4982, 0.6039], ["Ga", 0.1668, 0.8314, 0.6059], ["Ga", 0.999, 0.0004, 0.6042], ["Ga", 0.1651, 0.3316, 0.606], ["Ga", 0.3284, 0.6637, 0.6056], ["Ga", 0.3287, 0.165, 0.6072], ["Ga", 0.5, 0.5014, 0.6053], ["Ga", 0.667, 0.836, 0.6056], ["Ga", 0.4956, 0.999, 0.6069], ["Ga", 0.6654, 0.3369, 0.6062], ["Ga", 0.8316, 0.6666, 0.6052], ["Ga", 0.8306, 0.1673, 0.6058], ["N", 0.1637, 0.665, 0.5913], ["N", 0.3315, 0.0, 0.5924], ["N", 0.1664, 0.1676, 0.5917], ["N", 0.3322, 0.4982, 0.5921], ["N", 0.4957, 0.8324, 0.5927], ["N", 0.4966, 0.3324, 0.593], ["N", 0.6654, 0.668, 0.5919], ["N", 0.8334, 0.0032, 0.5913], ["N", 0.6621, 0.1673, 0.5927], ["N", 0.8308, 0.5008, 0.5911], ["N", 1.0, 0.832, 0.5922], ["N", 0.9993, 0.3318, 0.5921], ["Ga", 0.1666, 0.6669, 0.5496], ["Ga", 0.3334, 0.0003, 0.5503], ["Ga", 0.1672, 0.1672, 0.5499], ["Ga", 0.3331, 0.4996, 0.55], ["Ga", 0.4993, 0.8335, 0.5503], ["Ga", 0.4993, 0.3328, 0.5504], ["Ga", 0.6665, 0.6671, 0.5498], ["Ga", 0.8334, 0.0008, 0.5497], ["Ga", 0.6657, 0.1667, 0.5504], ["Ga", 0.8328, 0.5002, 0.5495], ["Ga", 0.0003, 0.8329, 0.55], ["Ga", 0.0001, 0.3326, 0.5499], ["N", 0.0, 0.5, 0.5361], ["N", 0.1667, 0.8333, 0.5361], ["N", 0.0, 0.0, 0.5361], ["N", 0.1667, 0.3333, 0.5361], ["N", 0.3333, 0.6667, 0.5361], ["N", 0.3333, 0.1667, 0.5361], ["N", 0.5, 0.5, 0.5361], ["N", 0.6667, 0.8333, 0.5361], ["N", 0.5, 0.0, 0.5361], ["N", 0.6667, 0.3333, 0.5361], ["N", 0.8333, 0.6667, 0.5361], ["N", 0.8333, 0.1667, 0.5361], ["Ga", 0.0, 0.5, 0.4938], ["Ga", 0.1667, 0.8333, 0.4938], ["Ga", 0.0, 0.0, 0.4938], ["Ga", 0.1667, 0.3333, 0.4938], ["Ga", 0.3333, 0.6667, 0.4938], ["Ga", 0.3333, 0.1667, 0.4938], ["Ga", 0.5, 0.5, 0.4938], ["Ga", 0.6667, 0.8333, 0.4938], ["Ga", 0.5, 0.0, 0.4938], ["Ga", 0.6667, 0.3333, 0.4938], ["Ga", 0.8333, 0.6667, 0.4938], ["Ga", 0.8333, 0.1667, 0.4938], ["N", 0.1667, 0.6667, 0.48], ["N", 0.3333, 1.0, 0.48], ["N", 0.1667, 0.1667, 0.48], ["N", 0.3333, 0.5, 0.48], ["N", 0.5, 0.8333, 0.48], ["N", 0.5, 0.3333, 0.48], ["N", 0.6667, 0.6667, 0.48], ["N", 0.8333, 1.0, 0.48], ["N", 0.6667, 0.1667, 0.48], ["N", 0.8333, 0.5, 0.48], ["N", 0.0, 0.8333, 0.48], ["N", 1.0, 0.3333, 0.48], ["Ga", 0.1667, 0.6667, 0.4377], ["Ga", 0.3333, 1.0, 0.4377], ["Ga", 0.1667, 0.1667, 0.4377], ["Ga", 0.3333, 0.5, 0.4377], ["Ga", 0.5, 0.8333, 0.4377], ["Ga", 0.5, 0.3333, 0.4377], ["Ga", 0.6667, 0.6667, 0.4377], ["Ga", 0.8333, 1.0, 0.4377], ["Ga", 0.6667, 0.1667, 0.4377], ["Ga", 0.8333, 0.5, 0.4377], ["Ga", 0.0, 0.8333, 0.4377], ["Ga", 1.0, 0.3333, 0.4377], ["N", 0.0, 0.5, 0.4239], ["N", 0.1667, 0.8333, 0.4239], ["N", 0.0, 0.0, 0.4239], ["N", 0.1667, 0.3333, 0.4239], ["N", 0.3333, 0.6667, 0.4239], ["N", 0.3333, 0.1667, 0.4239], ["N", 0.5, 0.5, 0.4239], ["N", 0.6667, 0.8333, 0.4239], ["N", 0.5, 0.0, 0.4239], ["N", 0.6667, 0.3333, 0.4239], ["N", 0.8333, 0.6667, 0.4239], ["N", 0.8333, 0.1667, 0.4239], ["Ga", 0.0, 0.5, 0.3816], ["Ga", 0.1667, 0.8333, 0.3816], ["Ga", 0.0, 0.0, 0.3816], ["Ga", 0.1667, 0.3333, 0.3816], ["Ga", 0.3333, 0.6667, 0.3816], ["Ga", 0.3333, 0.1667, 0.3816], ["Ga", 0.5, 0.5, 0.3816], ["Ga", 0.6667, 0.8333, 0.3816], ["Ga", 0.5, 0.0, 0.3816], ["Ga", 0.6667, 0.3333, 0.3816], ["Ga", 0.8333, 0.6667, 0.3816], ["Ga", 0.8333, 0.1667, 0.3816], ["N", 0.1667, 0.6667, 0.3678], ["N", 0.3333, 1.0, 0.3678], ["N", 0.1667, 0.1667, 0.3678], ["N", 0.3333, 0.5, 0.3678], ["N", 0.5, 0.8333, 0.3678], ["N", 0.5, 0.3333, 0.3678], ["N", 0.6667, 0.6667, 0.3678], ["N", 0.8333, 1.0, 0.3678], ["N", 0.6667, 0.1667, 0.3678], ["N", 0.8333, 0.5, 0.3678], ["N", 0.0, 0.8333, 0.3678], ["N", 1.0, 0.3333, 0.3678], ["H", 0.3333, 1.0, 0.3458], ["H", 0.1667, 0.1667, 0.3458], ["H", 0.3333, 0.5, 0.3458], ["H", 0.5, 0.8333, 0.3458], ["H", 0.6667, 0.6667, 0.3458], ["H", 0.6667, 0.1667, 0.3458], ["H", 0.8333, 0.5, 0.3458], ["H", 0.0, 0.8333, 0.3458], ["H", 1.0, 0.3333, 0.3458], ["Ga", 0.9955, 0.4963, 0.9987], ["Ga", 0.1716, 0.8355, 0.9985], ["Ga", 0.0068, 0.003, 0.0014], ["Ga", 0.1683, 0.3346, 0.0006], ["Ga", 0.3348, 0.6615, 0.9963], ["Ga", 0.3351, 0.1661, 0.0007], ["Ga", 0.5012, 0.5057, 0.0029], ["Ga", 0.6706, 0.8331, 0.0025], ["Ga", 0.5051, 0.9964, 0.9974], ["Ga", 0.6672, 0.3324, 0.0011], ["Ga", 0.8371, 0.6635, 0.0039], ["Ga", 0.8355, 0.1708, 0.9991], ["N", 0.1664, 0.6646, 0.0116], ["N", 0.3411, 0.0015, 0.013], ["N", 0.1711, 0.1689, 0.0143], ["N", 0.3334, 0.5011, 0.0148], ["N", 0.5002, 0.8302, 0.0132], ["N", 0.5011, 0.3349, 0.0139], ["N", 0.6708, 0.668, 0.0157], ["N", 0.8392, 0.0055, 0.0136], ["N", 0.6657, 0.1639, 0.0132], ["N", 0.8333, 0.4946, 0.0152], ["N", 0.0069, 0.8358, 0.0147], ["N", 0.9991, 0.333, 0.014], ["Ga", 0.1667, 0.6662, 0.0546], ["Ga", 0.3349, 0.9999, 0.0554], ["Ga", 0.1675, 0.1675, 0.0563], ["Ga", 0.3327, 0.5009, 0.0562], ["Ga", 0.4986, 0.8325, 0.0554], ["Ga", 0.5001, 0.3333, 0.0562], ["Ga", 0.667, 0.667, 0.0572], ["Ga", 0.8346, 0.0018, 0.056], ["Ga", 0.666, 0.1653, 0.0556], ["Ga", 0.8339, 0.4986, 0.0568], ["Ga", 0.0021, 0.8343, 0.0564], ["Ga", 0.9995, 0.3333, 0.0558], ["N", 0.0, 0.5, 0.0699], ["N", 0.1667, 0.8333, 0.0699], ["N", 0.0, 0.0, 0.0699], ["N", 0.1667, 0.3333, 0.0699], ["N", 0.3333, 0.6667, 0.0699], ["N", 0.3333, 0.1667, 0.0699], ["N", 0.5, 0.5, 0.0699], ["N", 0.6667, 0.8333, 0.0699], ["N", 0.5, 0.0, 0.0699], ["N", 0.6667, 0.3333, 0.0699], ["N", 0.8333, 0.6667, 0.0699], ["N", 0.8333, 0.1667, 0.0699], ["Ga", 0.0, 0.5, 0.1122], ["Ga", 0.1667, 0.8333, 0.1122], ["Ga", 0.0, 0.0, 0.1122], ["Ga", 0.1667, 0.3333, 0.1122], ["Ga", 0.3333, 0.6667, 0.1122], ["Ga", 0.3333, 0.1667, 0.1122], ["Ga", 0.5, 0.5, 0.1122], ["Ga", 0.6667, 0.8333, 0.1122], ["Ga", 0.5, 0.0, 0.1122], ["Ga", 0.6667, 0.3333, 0.1122], ["Ga", 0.8333, 0.6667, 0.1122], ["Ga", 0.8333, 0.1667, 0.1122], ["N", 0.1667, 0.6667, 0.126], ["N", 0.3333, 1.0, 0.126], ["N", 0.1667, 0.1667, 0.126], ["N", 0.3333, 0.5, 0.126], ["N", 0.5, 0.8333, 0.126], ["N", 0.5, 0.3333, 0.126], ["N", 0.6667, 0.6667, 0.126], ["N", 0.8333, 1.0, 0.126], ["N", 0.6667, 0.1667, 0.126], ["N", 0.8333, 0.5, 0.126], ["N", 0.0, 0.8333, 0.126], ["N", 1.0, 0.3333, 0.126], ["Ga", 0.1667, 0.6667, 0.1683], ["Ga", 0.3333, 1.0, 0.1683], ["Ga", 0.1667, 0.1667, 0.1683], ["Ga", 0.3333, 0.5, 0.1683], ["Ga", 0.5, 0.8333, 0.1683], ["Ga", 0.5, 0.3333, 0.1683], ["Ga", 0.6667, 0.6667, 0.1683], ["Ga", 0.8333, 1.0, 0.1683], ["Ga", 0.6667, 0.1667, 0.1683], ["Ga", 0.8333, 0.5, 0.1683], ["Ga", 0.0, 0.8333, 0.1683], ["Ga", 1.0, 0.3333, 0.1683], ["N", 0.0, 0.5, 0.1821], ["N", 0.1667, 0.8333, 0.1821], ["N", 0.0, 0.0, 0.1821], ["N", 0.1667, 0.3333, 0.1821], ["N", 0.3333, 0.6667, 0.1821], ["N", 0.3333, 0.1667, 0.1821], ["N", 0.5, 0.5, 0.1821], ["N", 0.6667, 0.8333, 0.1821], ["N", 0.5, 0.0, 0.1821], ["N", 0.6667, 0.3333, 0.1821], ["N", 0.8333, 0.6667, 0.1821], ["N", 0.8333, 0.1667, 0.1821], ["Ga", 0.0, 0.5, 0.2244], ["Ga", 0.1667, 0.8333, 0.2244], ["Ga", 0.0, 0.0, 0.2244], ["Ga", 0.1667, 0.3333, 0.2244], ["Ga", 0.3333, 0.6667, 0.2244], ["Ga", 0.3333, 0.1667, 0.2244], ["Ga", 0.5, 0.5, 0.2244], ["Ga", 0.6667, 0.8333, 0.2244], ["Ga", 0.5, 0.0, 0.2244], ["Ga", 0.6667, 0.3333, 0.2244], ["Ga", 0.8333, 0.6667, 0.2244], ["Ga", 0.8333, 0.1667, 0.2244], ["N", 0.1667, 0.6667, 0.2382], ["N", 0.3333, 1.0, 0.2382], ["N", 0.1667, 0.1667, 0.2382], ["N", 0.3333, 0.5, 0.2382], ["N", 0.5, 0.8333, 0.2382], ["N", 0.5, 0.3333, 0.2382], ["N", 0.6667, 0.6667, 0.2382], ["N", 0.8333, 1.0, 0.2382], ["N", 0.6667, 0.1667, 0.2382], ["N", 0.8333, 0.5, 0.2382], ["N", 0.0, 0.8333, 0.2382], ["N", 1.0, 0.3333, 0.2382], ["H", 0.3333, 1.0, 0.2602], ["H", 0.1667, 0.1667, 0.2602], ["H", 0.3333, 0.5, 0.2602], ["H", 0.5, 0.8333, 0.2602], ["H", 0.6667, 0.6667, 0.2602], ["H", 0.6667, 0.1667, 0.2602], ["H", 0.8333, 0.5, 0.2602], ["H", 0.0, 0.8333, 0.2602], ["H", 1.0, 0.3333, 0.2602], ["Ga", 0.3787, 0.3996, 0.73], ["O", 0.3312, 0.5063, 0.8471], ["Hf", 0.8073, 0.2659, 0.7895], ["Hf", 0.9672, 0.6168, 0.7781], ["O", 0.7379, 0.8682, 0.7456], ["O", 0.8909, 0.9906, 0.6909], ["Ga", 0.3772, 0.7514, 0.7129], ["Ga", 0.5022, 0.3488, 0.9495], ["Hf", 0.0769, 0.4168, 0.7268], ["O", 0.9902, 0.361, 0.8094], ["O", 0.2937, 0.4776, 0.908], ["O", 0.1569, 0.345, 0.9622], ["O", 0.9824, 0.4887, 0.6435], ["N", 0.1025, 0.5987, 0.7503], ["O", 0.2919, 0.6236, 0.6444], ["O", 0.7003, 0.6928, 0.919], ["Hf", 0.3077, 0.3493, 0.8776], ["O", 0.6151, 0.127, 0.7589], ["O", 0.1362, 0.9923, 0.69], ["O", 0.7031, 0.8427, 0.9631], ["O", 0.1841, 0.8197, 0.6457], ["O", 0.8196, 0.6725, 0.6453], ["O", 0.0276, 0.2426, 0.7032], ["O", 0.935, 0.9728, 0.8636], ["O", 0.9841, 0.4978, 0.8631], ["O", 0.9755, 0.4603, 0.6966], ["Hf", 0.1294, 0.47, 0.8391], ["O", 0.0033, 0.0656, 0.75], ["Hf", 0.4827, 0.6098, 0.9259], ["O", 0.1766, 0.3241, 0.6466], ["O", 0.0077, 0.9988, 0.6434], ["Hf", 0.1081, 0.1547, 0.6761], ["O", 0.5234, 0.9646, 0.9563], ["Hf", 0.9731, 0.1453, 0.89], ["O", 0.0015, 0.7035, 0.6888], ["Hf", 0.1367, 0.4676, 0.9357], ["Hf", 0.3391, 0.8198, 0.9334], ["O", 0.5051, 0.511, 0.6464], ["Hf", 0.663, 0.5283, 0.6725], ["O", 0.6536, 0.8696, 0.8588], ["Hf", 0.2746, 0.8241, 0.8239], ["O", 0.4843, 0.4035, 0.9129], ["O", 0.8111, 0.9692, 0.9137], ["Ga", 0.6386, 0.7511, 0.7146], ["N", 0.1763, 0.8963, 0.8555], ["Ga", 0.8192, 0.3251, 0.8675], ["O", 0.4754, 0.825, 0.8191], ["O", 0.5473, 0.622, 0.8782], ["O", 0.2875, 0.3133, 0.6953], ["Ga", 0.9092, 0.8836, 0.7622], ["N", 0.3347, 0.6515, 0.9553], ["O", 0.4485, 0.111, 0.7024], ["Ga", 0.0855, 0.7438, 0.7254], ["Ga", 0.2602, 0.6015, 0.7691], ["Ga", 0.3421, 0.0493, 0.8702], ["N", 0.7293, 0.3358, 0.901], ["Hf", 0.8672, 0.0834, 0.7279], ["O", 0.4173, 0.7541, 0.7537], ["Hf", 0.9906, 0.8661, 0.8356], ["O", 0.6537, 0.3301, 0.9606], ["O", 0.1516, 0.6655, 0.9148], ["N", 0.9655, 0.7574, 0.7512], ["O", 0.9095, 0.2641, 0.7513], ["O", 0.4773, 0.3241, 0.7439], ["Ga", 0.8046, 0.3265, 0.9378], ["Hf", 0.6501, 0.9925, 0.6683], ["Hf", 0.5846, 0.2437, 0.7282], ["O", 0.7182, 0.2512, 0.8325], ["O", 0.8135, 0.1505, 0.869], ["Hf", 0.0683, 0.7044, 0.8807], ["O", 0.2577, 0.8215, 0.7033], ["Hf", 0.3338, 0.4901, 0.6702], ["O", 0.6795, 0.8665, 0.6438], ["O", 0.8008, 0.1673, 0.9585], ["O", 0.8538, 0.6614, 0.9653], ["Hf", 0.815, 0.3352, 0.6714], ["O", 0.7085, 0.0481, 0.8005], ["N", 0.412, 0.2413, 0.866], ["O", 0.4536, 0.9839, 0.8536], ["O", 0.967, 0.4605, 0.9588], ["O", 0.2589, 0.445, 0.7512], ["N", 0.5584, 0.8513, 0.7003], ["O", 0.2392, 0.6856, 0.8597], ["O", 0.3426, 0.182, 0.9598], ["Hf", 0.1895, 0.0258, 0.9323], ["O", 0.7955, 0.4308, 0.7772], ["Hf", 0.5223, 0.9329, 0.7777], ["O", 0.5042, 0.5517, 0.7045], ["Hf", 0.1295, 0.6317, 0.6703], ["O", 0.6985, 0.4018, 0.6993], ["O", 0.8946, 0.8674, 0.8013], ["Hf", 0.6487, 0.0373, 0.8414], ["O", 0.0169, 0.8405, 0.9135], ["O", 0.2238, 0.6187, 0.8065], ["O", 0.4892, 0.9982, 0.6481], ["O", 0.76, 0.7083, 0.6961], ["O", 0.1125, 0.29, 0.861], ["Ga", 0.568, 0.3256, 0.889], ["Hf", 0.9366, 0.839, 0.6742], ["O", 0.2174, 0.8755, 0.9596], ["Hf", 0.7559, 0.7928, 0.8809], ["O", 0.3256, 0.9885, 0.9096], ["Hf", 0.3135, 0.0011, 0.6723], ["O", 0.4611, 0.7754, 0.905], ["O", 0.5035, 0.5077, 0.963], ["O", 0.8094, 0.1793, 0.6453], ["O", 0.1667, 0.1623, 0.9046], ["O", 0.0275, 0.9925, 0.9613], ["O", 0.0569, 0.7313, 0.8138], ["O", 0.9801, 0.31, 0.9124], ["N", 0.2468, 0.5692, 0.6987], ["O", 0.311, 0.1436, 0.6466], ["Ga", 0.7002, 0.9881, 0.9434], ["O", 0.6842, 0.3765, 0.6457], ["Hf", 0.8677, 0.8104, 0.9433], ["Hf", 0.4451, 0.7128, 0.8605], ["O", 0.3567, 0.9389, 0.7887], ["O", 0.7335, 0.166, 0.6987], ["O", 0.875, 0.709, 0.863]]}, "definitions": "The barrier for holes is the channel's valence edge less the insulator's, and that for electrons is the insulator's conduction edge less the channel's. By our own rule, the glass's valence edge passes over one filled level for every 20 anions, which in oxides usually puts it 0.2 to 0.7 eV under the highest, and with nitrogen can put it further. Its conduction edge passes over up to as many empty levels that are spread over fewer than ten atoms.", "run_times": ["r²SCAN and HSE06 on the channel's crystal (4 atoms): 11 s on 16 vCPUs (Intel Xeon).", "melt, quench and vibrations of the glass with PET-MAD, 6 runs (102 atoms): 1,981 to 2,552 s each on 4 vCPUs (AMD EPYC).", "r²SCAN relaxation of the glass in the DFT code, 6 runs (102 atoms): 230 to 634 s each on 16 vCPUs (AMD EPYC, Intel Xeon).", "levels of the glass in the DFT code, once with HSE06 and twice with dielectric-dependent PBE0, 6 runs (102 atoms): 392 to 996 s each on 16 vCPUs (AMD EPYC, Intel Xeon).", "melt and quench of the insulator on the channel with PET-MAD, 10 runs (287 atoms): 788 to 1,872 s each on 16 vCPUs (AMD EPYC, Intel Xeon).", "r²SCAN relaxation of the stack in the DFT code, 10 runs (377 atoms): 470 to 1,149 s each on 16 vCPUs (AMD EPYC, Intel Xeon)."]}